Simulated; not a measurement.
{"reaction": "[CdF2]2 → 2 CdF2", "what": "Splitting the dimer of cadmium difluoride, in the gas", "about": "Each species is calculated as one uncharged molecule in vacuum, in its lowest form found, whatever its form in a real solid, liquid or vapour. Molecules are chosen to fill series, and some have never been made.", "series": ["Splitting the dimer of MF2, in the gas", "Splitting the dimer of CdZ2, in the gas"], "method": {"program": "The DFT code, in Gaussian basis sets, with all electrons and scalar relativity (X2C).", "structures": "Shapes, conformers and spins were searched with the learned potential OrbMol-v2. The lowest few of each spin were then relaxed in PBE0-D3(BJ), which also gave the harmonic vibrations. That used x2c-TZVPPall on C and H, and the energies' basis on other atoms.", "energies": "Single points on those structures, each with a search for lower electronic states, in x2c-TZVPPall (quadruple zeta from K on) with added diffuse functions, and with no counterpoise correction. Open shells are unrestricted, and so is a singlet where that lowers it. Each species has the spin that is lowest in ωB97M-V, which is the main method. ωB97M(2) is a double hybrid.", "CCSD(T)": "On restricted Hartree–Fock orbitals, in x2c-TZVPPall, plus MP2's change on going to x2c-QZVPPall with added diffuse functions. Hf to Hg instead have cc-pwCVTZ-PP and cc-pwCVQZ-PP, with core potentials. The valence is correlated, with any shells just under it, and the rest is frozen. It isn't extrapolated to a complete basis.", "thermal_terms": "An ideal gas at 1 bar, of rigid rotors with PBE0-D3(BJ)'s unscaled harmonic vibrations. The entropy of modes under about 100 cm⁻¹ is damped by Grimme's formula. Only one conformer counts, so entropies and free energies of floppy molecules are rough. All the methods share these terms, and the spin–orbit shift.", "charges_and_bond_orders": "Intrinsic charges and spin populations come from the DFT code's own form of intrinsic atomic orbitals, and bond orders are Wiberg–Mayer indices in similar orbitals.", "spin_orbit_coupling": "Its shift is that of self-consistent two-component PBE0, in a triple-zeta basis with spin–orbit core potentials on heavy atoms. A light degenerate radical has its first-order lowering instead, and a free F, Cl or Br atom has its hydride's shift plus that lowering (an atom's from the DFT code's built-in PBE atom)."}, "check_against_measurements": "This reaction counts as unchecked, as the check had too few cases like it. On 20 measured enthalpies of splitting dimers (halides of Li, Na, K, Al, Ga, In, Sn and Fe, and Al2Me6), ωB97M-V is off by a mean of 5 kJ/mol (3.1%), and passes the marks that were set beforehand.", "check_of_the_search": "Of 139 random reactions that were searched again, with 2.5 times the effort and other random starts, 0 of 263 species and 2 of 32 saddles came out over 4 kJ/mol lower. The largest fall in a barrier was 41 kJ/mol (13%). The reaction enthalpies moved by a mean of 0.1 kJ/mol (0.04%). That leaves out 1 whose repeat hadn't ended.", "products_less_reactants": {"enthalpy_at_298_K_kJ_per_mol": {"ωB97M-V": 140.9, "PBE0-D3(BJ)": 127.2, "r²SCAN-D4": 136.6, "ωB97M(2)": 138.1, "CCSD(T)": 138.0}, "agreement": "The 5 values agree on its sign. They span 14 kJ/mol, or 10% of ωB97M-V's.", "its_parts_kJ_per_mol": {"ωB97M-V electronic energy": 142.9, "spin–orbit shift": -0.2, "PBE0-D3(BJ) zero-point energy": -1.6, "heating to 298 K": -0.2}, "PBE0-D3(BJ)_entropy_at_298_K_J_per_mol_K": 130, "ωB97M-V_Gibbs_energy_at_1_bar_kJ_per_mol": {"298 K": 102, "500 K": 74, "700 K": 45}, "D3(BJ)_dispersion's_part_of_PBE0's_value_kJ_per_mol": 6.1}, "ceilings_on_the_rate": {"method": "A rough ceiling, as no path was searched: the equilibrium constant, times the rate at which the two products would rejoin if every collision of hard spheres 5 Å across did so, and at most kT/h. A barrier to rejoining, a change of spin or the need to line up makes the real rate lower, perhaps by powers of ten. It's the forward rate alone, in the high-pressure limit, so a small molecule at a reactor's pressure can be far slower, and a surface far faster. The rates aren't checked against measurements, and an error of 10 kJ/mol changes one 8-fold at 300 °C. The methods share their entropies, whose error can be tenfold too, and isn't in the spread.", "200 °C": {"log10_of_the_rate_per_s": {"ωB97M-V": 0.8, "PBE0-D3(BJ)": 2.3, "r²SCAN-D4": 1.3, "ωB97M(2)": 1.1, "CCSD(T)": 1.1}, "spread_across_methods_in_powers_of_ten": 1.5, "in_ωB97M-V": {"set_by": "the products' parting", "ΔH_kJ_per_mol": 139, "log10_of_the_prefactor_of_exp(−ΔH/RT)_per_s": 16.2}}, "300 °C": {"log10_of_the_rate_per_s": {"ωB97M-V": 3.5, "PBE0-D3(BJ)": 4.8, "r²SCAN-D4": 3.9, "ωB97M(2)": 3.8, "CCSD(T)": 3.8}, "spread_across_methods_in_powers_of_ten": 1.2, "in_ωB97M-V": {"set_by": "the products' parting", "ΔH_kJ_per_mol": 138, "log10_of_the_prefactor_of_exp(−ΔH/RT)_per_s": 16.2}}, "400 °C": {"log10_of_the_rate_per_s": {"ωB97M-V": 5.5, "PBE0-D3(BJ)": 6.5, "r²SCAN-D4": 5.8, "ωB97M(2)": 5.7, "CCSD(T)": 5.7}, "spread_across_methods_in_powers_of_ten": 1.1, "in_ωB97M-V": {"set_by": "the products' parting", "ΔH_kJ_per_mol": 137, "log10_of_the_prefactor_of_exp(−ΔH/RT)_per_s": 16.1}}}, "species": [{"species": "[CdF2]2", "name": "cadmium difluoride dimer", "formula": "Cd2F4", "spin": "singlet", "starts_relaxed": {"by the learned potential": 40, "by DFT, until clearly higher": 3}, "in_PBE0-D3(BJ)": {"bonds_to_the_centre": [{"ligand": "F", "count": 2, "distances_Å": {"Cd–F": 1.944}, "bond_order": 0.41, "relaxed_force_constant_N_per_m": 320, "ligand's_intrinsic_charge_e": -0.77}, {"ligand": "F", "count": 2, "binds": "bridging", "distances_Å": {"Cd–F": [2.124, 2.126]}, "sum_of_those_bonds'_orders": 0.36, "ligand's_intrinsic_charge_e": -0.8}], "angles_degrees": {"F–Cd–F": [77, 142]}, "distance_between_the_centres_Å": 3.333, "bond_order_between_the_centres": 0.0, "centre's_charge_e": {"intrinsic": 1.57, "Bader": 1.43}, "dipole_moment_D": 0.01, "highest_filled_level_eV": -9.86, "orbital_gap_eV": 6.91, "zero_point_energy_kJ_per_mol": 19.2, "entropy_at_298_K_J_per_mol_K": 396, "strongest_harmonic_infrared_bands_[cm⁻¹,km/mol]": [[153, 54], [327, 84], [441, 121], [577, 186]], "atoms_Å": "Cd 0.000 0.000 0.000; F 0.057 -1.545 1.178; F -1.091 1.793 -0.344; Cd -0.104 2.650 -2.018; F -0.161 4.194 -3.199; F 0.985 0.857 -1.675"}}, {"species": "CdF2", "name": "cadmium difluoride", "formula": "CdF2", "spin": "singlet", "starts_relaxed": {"by the learned potential": 8, "by DFT, until clearly higher": 3}, "in_PBE0-D3(BJ)": {"bonds_to_the_centre": [{"ligand": "F", "count": 2, "distances_Å": {"Cd–F": 1.919}, "bond_order": 0.41, "relaxed_force_constant_N_per_m": 346, "ligand's_intrinsic_charge_e": -0.76}], "angles_degrees": {"F–Cd–F": [180]}, "centre's_charge_e": {"intrinsic": 1.51, "Bader": 1.35}, "dipole_moment_D": 0.01, "highest_filled_level_eV": -10.13, "orbital_gap_eV": 7.75, "zero_point_energy_kJ_per_mol": 8.8, "entropy_at_298_K_J_per_mol_K": 263, "strongest_harmonic_infrared_bands_[cm⁻¹,km/mol]": [[138, 68], [652, 115]], "atoms_Å": "Cd 0.000 0.000 0.000; F -1.590 0.360 1.013; F 1.592 -0.360 -1.010"}}], "notes_on_the_results": {"remarks": ["The dimer is bridged by 2 F."]}, "run_times": ["search over shapes, conformers and spins, with the learned potential OrbMol-v2, 2 runs (3 to 6 atoms): 10 to 32 s each on 4 vCPUs (AMD EPYC).", "PBE0-D3(BJ) relaxations and vibrations, in the DFT code, 2 runs (3 to 6 atoms): 76 to 751 s each on 4 vCPUs (AMD EPYC).", "single points in four functionals, with PBE0's charges and bond orders, in the DFT code, 2 runs (3 to 6 atoms): 34 to 104 s each on 4 vCPUs (AMD EPYC).", "PBE0 single points without and with spin–orbit coupling, in the DFT code, 2 runs (3 to 6 atoms): 8 to 14 s each on 4 vCPUs (AMD EPYC).", "CCSD(T) in a triple-zeta basis, and MP2 in a quadruple-zeta one, in the DFT code (6 atoms): 106 s on 16 vCPUs (AMD EPYC).", "CCSD(T) in a triple-zeta basis, and MP2 in a quadruple-zeta one, in the DFT code (3 atoms): 14 s on 4 vCPUs (AMD EPYC)."]}